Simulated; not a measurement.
{"material": "Im-3m Cr(110) on Cmc2₁ Si₂N₂O(110)", "family": "metals on semiconductors and insulators", "design": {"substrate": "Si2N2O", "film": "Cr", "fit": 1}, "method": "One abrupt interface between two stoichiometric slabs in vacuum, at 0 K, with the film strained to the substrate. Indices are on the axes of each space group's standard setting. Each crystal was relaxed beforehand in r²SCAN+rVV10 in VASP. The learned potential PET-MAD ranked its faces and endings, and with D3 chose the arrangement, and but for magnetic metals and some other magnets set the film's thinning and inner displacements and each slab's far face, which DFT holds as they are. r²SCAN+rVV10 in our DFT code (PAW, 480 eV, dipole correction) relaxed up to 6 Å on each side of the interface, and the same atoms of each slab alone, for up to three pairs of endings. The values are those of the pair with the highest work of separation less the cost of its two cuts, which is the potential's less what the bare slabs gain in DFT. Band edges are those of the unstrained bulk crystals in HSE06, plus any spin–orbit shift from r²SCAN in VASP, lined up by the atoms' potentials in each slab's middle, and followed to the interface along any field there.", "check_against_measurements": {"summary": "The barriers were compared with published measurements on 249 pairs, whatever face was measured and with a pair's two barriers related by its measured gap, and were 0.45 eV off for electrons and 0.53 for holes (root mean square), with the largest misses on wide gaps. Their differences between two substrates under one metal beat predicting none, though for electrons only narrowly without the gaps of over 5 eV, but those between two metals on one substrate didn't: they were 0.44 eV off against 0.38, though 70% of those measured at 0.2 eV or more had the right sign. The works were compared with those of 62 pairs, mostly from liquid drops on ceramics or glass and then raised by 28% (the median by which the solid metals' calculated surface energies exceed their liquids' measured surface tensions), and were 0.76 J/m² too high on average, most of all on nitrides, SiC and diamond, and their differences were worse than predicting none (1.04 against 0.54 J/m²). The dipole is unchecked. Where two metals' barriers were calculated to differ by 0.65 eV or more, the measured difference was typically a third of that, so a ranking of metals is the calculation's, and may not hold in real contacts. The 25 electron barriers that were calculated at 0.6 eV or less, with 1.5 eV or more for holes, were 0.5 eV too low on average. About a fifth of the library was added after this comparison: most of its magnets, ordered alloys and semimetals, every crystal of over 24 atoms, and those with Pr, Nd or a noble gas. Eleven electron barriers with those metals, seven of them Cr's, were then 0.77 eV off, or 0.43 without Cr on BN, which was 2.2 eV too low. Three more were stopped unfinished.", "properties": {"electron barrier": {"bar": "missed, with an error in a change of substrate of 0.63 eV, against a bar of 0.40 and 1.31 for predicting no change", "least_change_taken_as_resolved": "0.65 eV"}, "hole barrier": {"bar": "missed, with an error in a change of substrate of 0.80 eV, against a bar of 0.40 and 1.71 for predicting no change", "least_change_taken_as_resolved": "0.8 eV"}}, "failed": {"a barrier's change between two metals on one substrate": "an error of 0.44 eV, against a bar of 0.40 and 0.38 for predicting no change", "work of separation": "an error in a change of 1.04 J/m², against a bar of 0.45 and 0.54 for predicting no change"}}, "known_limit": "Against measurements of liquid metals on crystals with a gap, this method's works of separation did worse than predicting no change. They are those of ideal, clean faces, and can be many times the measured ones, above all on diamond, SiC and nitrides.", "warnings": ["r²SCAN makes chromium's moments several times too large, and its real order is a spin-density wave, so these values needn't be real chromium's.", "Chromium's calculated lattice constant is 2.3% over the measured one, so the strains aren't real chromium's.", "Nothing tests how far the two crystals would react in time, or whether this interface could be grown. Other faces, endings or oxygen contents can give very different values."], "caution": "Some of these results are doubtful; see the notes after them.", "substrate": {"formula": "Si2N2O", "space_group": "Cmc2_1", "lattice_lengths_A": [8.874, 5.489, 4.849], "face": "(110)", "cells_in_the_ending": 1, "outer_planes_before_relaxing": "SiN, O at 0.6 Å, N at 1.2 Å, Si₂ at 1.6 Å", "on_the_relaxed_bare_face": "each element's outermost atom lies at a depth of 0.0 Å for N, 0.4 Å for Si and 0.5 Å for O", "hse06_gap_eV": 6.65, "r2scan_rvv10_gap_without_spin_orbit_coupling_eV": 5.54, "spin_orbit_coupling_included": false, "bare_ionisation_energy_eV": 7.83, "bare_electron_affinity_eV": 1.18}, "film": {"formula": "Cr", "space_group": "Im-3m", "lattice_lengths_A": [2.951, 2.951, 2.951], "face": "(110)", "cells_in_the_ending": 1, "outer_planes_before_relaxing": "Cr₂, Cr₂ at 2.1 Å", "space_group_note": "The group is that without the spins. The cell was relaxed in a magnetic order of lower symmetry.", "note": "The lattice lengths are the unstrained crystal's, and the bare levels the strained film's.", "bare_work_function_eV": 4.67}, "fit": "6 cells of Cr(110) on 3 of Si₂N₂O(110), with [1-11] along [1-10], in 75.9 Å² and 192 atoms; the film is strained by +2.1% and +0.6% in the plane and −1.5% along its normal", "values": {"electron_barrier_eV": 3.78, "hole_barrier_eV": 2.87, "work_of_separation_J_per_m2": 2.49, "shortest_distance_across_A": 1.98, "interface_dipole_eV": -0.29}, "standard_errors": {}, "definitions": {"electron_barrier_eV": "The substrate's conduction edge less the Fermi level.", "hole_barrier_eV": "The Fermi level less the substrate's valence edge.", "work_of_separation_J_per_m2": "The energy to part the interface into two relaxed slabs, with the film still strained.", "shortest_distance_across_A": "The shortest distance between an atom of the substrate and one of the film.", "interface_dipole_eV": "How far joining raises the film's levels against the substrate's, from where a common vacuum level puts them."}, "search": ["the learned potential PET-MAD, with D3's dispersion, relaxed 32 placings, and has a work of separation of 2.80 J/m² for this one", "Si₂N₂O ends, before relaxing and in one cell of its face, in SiN, O at 0.6 Å, N at 1.2 Å, Si₂ at 1.6 Å", "Cr ends, before relaxing and in one cell of its face, in Cr₂, Cr₂ at 2.1 Å", "the potential has no spin, and was given V in place of Cr", "in the search, magnetic Cr kept its bulk's structure throughout"], "other_endings": [], "bonding": "shortest distance across 1.98 Å (Cr–N, the film's atom first); contacts within 1.17 times their covalent radii and 0.7 Å of both atoms' shortest: Cr–N 6.6 per nm² at 1.98–2.35 Å, Cr–O 1.3 per nm² at 2.39 Å, Cr–Si 10.5 per nm² at 2.42–2.72 Å", "magnetism": ["bulk Cr is antiferromagnetic, with 2.7 µB on Cr, which came lowest from 3 collinear starts in VASP's r²SCAN before it was relaxed, by 293 meV for each magnetic atom; longer and non-collinear orders weren't tried, and the real crystal's may differ", "in our DFT code's spheres, which differ from VASP's, its magnetic atoms nearest the interface have 2.2 to 3.1 µB on Cr, against 3.1 µB on Cr at the bare face; inside the slab they have 2.5 to 2.6 µB on Cr", "Cr's cells are counted as magnetic ones, and its slab's moments needn't cancel", "with spins started as in the bulk, the joined cell has −0.9 µB, and its parts 0.0"], "moments_of_the_structures_atoms_bohr_magnetons": [0.0, 0.0, 0.0, 0.0, -0.0, 0.0, -0.0, -0.0, -0.0, 0.0, 0.0, 0.0, -0.0, -0.0, -0.0, 0.0, 0.0, -0.0, 0.0, -0.0, -0.0, -0.0, 0.0, -0.0, -0.0, 0.0, -0.0, 0.0, -0.0, 0.0, -0.0, 0.0, -0.0, 0.0, -0.0, 0.0, -0.01, 0.01, -0.01, 0.01, 0.0, -0.0, -0.0, -0.0, -0.0, 0.0, 0.0, 0.0, -0.0, -0.0, -0.0, 0.0, 0.0, -0.0, -0.0, 0.0, -0.0, -0.0, 0.0, -0.0, -0.0, -0.0, -0.0, -0.0, -0.0, -0.0, -0.0, -0.0, -0.0, -0.0, -0.0, -0.0, 0.0, -0.0, -0.0, 0.0, -0.01, -0.03, 0.0, 0.01, 0.0, 0.0, 0.0, -0.0, -0.0, 0.0, 0.0, -0.0, 0.0, 0.0, -0.0, 0.0, 0.0, -0.0, -0.0, -0.0, 0.0, 0.0, 0.0, 0.0, 0.0, 0.0, 0.0, 0.0, 0.0, 0.0, 0.0, 0.0, -0.0, -0.0, 0.0, 0.0, -0.0, 0.0, 0.0, -0.0, 0.03, -0.01, 0.0, -0.02, 3.07, -3.06, 2.56, -2.56, 2.55, -2.54, 2.55, -2.53, 2.4, -2.63, 2.98, -2.72, 3.06, -3.07, 2.56, -2.57, 2.55, -2.56, 2.55, -2.53, 2.36, -2.44, 2.6, -2.7, 3.07, -3.06, 2.56, -2.57, 2.55, -2.55, 2.57, -2.56, 2.57, -2.53, 2.99, -2.41, 3.06, -3.06, 2.57, -2.56, 2.54, -2.56, 2.55, -2.6, 2.63, -2.43, 2.82, -2.77, 3.07, -3.06, 2.57, -2.57, 2.55, -2.55, 2.57, -2.57, 2.58, -2.54, 2.73, -3.0, 3.06, -3.06, 2.57, -2.56, 2.55, -2.54, 2.56, -2.55, 2.49, -2.66, 2.2, -3.08], "structure": {"cell_A": [[0.0, 5.217, 0.0], [-14.547, 0.0, 0.0], [0.0, 0.0, 43.2]], "symbols": "N Si O N Si Si N O Si N N Si O N Si Si N O Si N N Si O N Si Si N O Si N N Si O N Si Si N O Si N N Si O N Si Si N O Si N N Si O N Si Si N O Si N N Si O N Si Si N O Si N N Si O N Si Si N O Si N N Si O N Si Si N O Si N N Si O N Si Si N O Si N N Si O N Si Si N O Si N N Si O N Si Si N O Si N Cr Cr Cr Cr Cr Cr Cr Cr Cr Cr Cr Cr Cr Cr Cr Cr Cr Cr Cr Cr Cr Cr Cr Cr Cr Cr Cr Cr Cr Cr Cr Cr Cr Cr Cr Cr Cr Cr Cr Cr Cr Cr Cr Cr Cr Cr Cr Cr Cr Cr Cr Cr Cr Cr Cr Cr Cr Cr Cr Cr Cr Cr Cr Cr Cr Cr Cr Cr Cr Cr Cr Cr", "substrate_atoms": 120, "positions_from_the_learned_potential_A": [[-8.97, 2.26, 6.95], [-7.47, 2.62, 7.37], [-6.88, 4.1, 7.48], [-6.52, 1.46, 8.11], [-4.82, 1.68, 8.35], [-7.27, 0.01, 8.63], [-8.95, 0.19, 8.92], [-9.48, 2.77, 9.58], [-4.85, 4.31, 10.04], [-6.53, 4.71, 10.09], [-8.95, 4.51, 11.57], [-7.28, 4.88, 11.64], [-7.02, 1.17, 12.17], [-6.52, 3.77, 12.73], [-4.85, 4.01, 13.04], [-7.27, 2.33, 13.28], [-8.95, 2.56, 13.6], [-9.44, 5.16, 14.16], [-4.85, 1.45, 14.69], [-6.52, 1.84, 14.76], [-8.95, 1.61, 16.24], [-7.27, 1.99, 16.3], [-7.02, 3.5, 16.84], [-6.52, 0.89, 17.4], [-4.85, 1.12, 17.71], [-7.27, 4.66, 17.95], [-8.95, 4.89, 18.27], [-9.44, 2.27, 18.83], [-4.85, 3.78, 19.34], [-6.51, 4.17, 19.43], [-8.93, 3.89, 20.86], [-7.27, 4.27, 20.96], [-7.09, 0.57, 21.52], [-6.51, 3.14, 22.04], [-4.84, 3.3, 22.3], [-7.26, 1.72, 22.65], [-8.89, 2.15, 23.0], [-9.43, 4.77, 23.29], [-4.85, 0.75, 23.93], [-6.56, 1.1, 24.1], [-4.12, 2.26, 6.95], [-2.62, 2.62, 7.37], [-2.03, 4.1, 7.48], [-1.67, 1.46, 8.11], [-14.52, 1.68, 8.35], [-2.42, 0.01, 8.63], [-4.1, 0.19, 8.92], [-4.63, 2.77, 9.58], [-0.0, 4.31, 10.04], [-1.68, 4.71, 10.09], [-4.1, 4.51, 11.57], [-2.43, 4.88, 11.64], [-2.17, 1.17, 12.17], [-1.68, 3.77, 12.73], [-0.0, 4.01, 13.04], [-2.43, 2.33, 13.28], [-4.1, 2.56, 13.6], [-4.59, 5.16, 14.16], [-0.0, 1.45, 14.69], [-1.68, 1.84, 14.76], [-4.1, 1.61, 16.24], [-2.43, 1.99, 16.3], [-2.17, 3.5, 16.84], [-1.68, 0.89, 17.4], [-0.0, 1.12, 17.71], [-2.43, 4.66, 17.95], [-4.1, 4.89, 18.27], [-4.59, 2.27, 18.83], [-14.54, 3.78, 19.36], [-1.67, 4.16, 19.43], [-4.09, 3.92, 20.89], [-2.41, 4.23, 20.99], [-2.06, 0.45, 21.65], [-1.68, 3.08, 22.06], [-0.02, 3.38, 22.35], [-2.41, 1.64, 22.7], [-4.12, 1.81, 22.77], [-4.59, 4.37, 23.52], [-14.53, 0.88, 24.05], [-1.72, 1.26, 24.28], [-13.82, 2.26, 6.95], [-12.32, 2.62, 7.37], [-11.73, 4.1, 7.48], [-11.37, 1.46, 8.11], [-9.67, 1.68, 8.35], [-12.12, 0.01, 8.63], [-13.8, 0.19, 8.92], [-14.33, 2.77, 9.58], [-9.7, 4.31, 10.04], [-11.38, 4.71, 10.09], [-13.8, 4.51, 11.57], [-12.13, 4.88, 11.64], [-11.87, 1.17, 12.17], [-11.37, 3.77, 12.73], [-9.7, 4.01, 13.04], [-12.12, 2.33, 13.28], [-13.8, 2.56, 13.6], [-14.29, 5.16, 14.16], [-9.7, 1.45, 14.69], [-11.37, 1.84, 14.76], [-13.8, 1.61, 16.24], [-12.12, 1.99, 16.3], [-11.87, 3.5, 16.84], [-11.37, 0.89, 17.4], [-9.7, 1.12, 17.71], [-12.12, 4.66, 17.95], [-13.8, 4.89, 18.27], [-14.29, 2.27, 18.83], [-9.71, 3.78, 19.34], [-11.38, 4.2, 19.45], [-13.8, 3.95, 20.91], [-12.12, 4.33, 21.0], [-11.83, 0.56, 21.68], [-11.36, 3.2, 22.07], [-9.69, 3.5, 22.32], [-12.09, 1.78, 22.73], [-13.8, 1.95, 22.88], [-14.35, 4.52, 23.52], [-9.65, 1.0, 24.01], [-11.34, 1.55, 24.28], [-4.7, 4.95, 36.25], [-2.28, 4.08, 36.25], [-3.49, 3.22, 34.19], [-3.49, 0.61, 34.19], [-4.7, 4.95, 32.14], [-2.28, 4.08, 32.14], [-3.49, 3.22, 30.08], [-3.49, 0.61, 30.08], [-4.7, 4.95, 28.03], [-2.28, 4.08, 28.03], [-3.49, 3.22, 25.97], [-3.49, 0.61, 25.97], [-2.28, 1.48, 36.25], [-14.4, 0.61, 36.25], [-1.07, 4.95, 34.19], [-1.07, 2.35, 34.19], [-2.28, 1.48, 32.14], [-14.4, 0.61, 32.14], [-1.07, 4.95, 30.08], [-1.07, 2.35, 30.08], [-2.28, 1.48, 28.03], [-14.4, 0.61, 28.03], [-1.07, 4.95, 25.97], [-1.07, 2.35, 25.97], [-11.98, 4.95, 36.25], [-9.55, 4.08, 36.25], [-10.76, 3.22, 34.19], [-10.76, 0.61, 34.19], [-11.98, 4.95, 32.14], [-9.55, 4.08, 32.14], [-10.76, 3.22, 30.08], [-10.76, 0.61, 30.08], [-11.98, 4.95, 28.03], [-9.55, 4.08, 28.03], [-10.76, 3.22, 25.97], [-10.76, 0.61, 25.97], [-14.4, 3.22, 36.25], [-11.98, 2.35, 36.25], [-13.19, 1.48, 34.19], [-13.19, 4.08, 34.19], [-14.4, 3.22, 32.14], [-11.98, 2.35, 32.14], [-13.19, 1.48, 30.08], [-13.19, 4.08, 30.08], [-14.4, 3.22, 28.03], [-11.98, 2.35, 28.03], [-13.19, 1.48, 25.97], [-13.19, 4.08, 25.97], [-9.55, 1.48, 36.25], [-7.13, 0.61, 36.25], [-8.34, 4.95, 34.19], [-8.34, 2.35, 34.19], [-9.55, 1.48, 32.14], [-7.13, 0.61, 32.14], [-8.34, 4.95, 30.08], [-8.34, 2.35, 30.08], [-9.55, 1.48, 28.03], [-7.13, 0.61, 28.03], [-8.34, 4.95, 25.97], [-8.34, 2.35, 25.97], [-7.13, 3.22, 36.25], [-4.7, 2.35, 36.25], [-5.92, 1.48, 34.19], [-5.92, 4.08, 34.19], [-7.13, 3.22, 32.14], [-4.7, 2.35, 32.14], [-5.92, 1.48, 30.08], [-5.92, 4.08, 30.08], [-7.13, 3.22, 28.03], [-4.7, 2.35, 28.03], [-5.92, 1.48, 25.97], [-5.92, 4.08, 25.97]], "relaxed_positions_A": [[-8.97, 2.26, 6.95], [-7.47, 2.62, 7.37], [-6.88, 4.1, 7.48], [-6.52, 1.46, 8.11], [-4.82, 1.68, 8.35], [-7.27, 0.01, 8.63], [-8.95, 0.19, 8.92], [-9.48, 2.77, 9.58], [-4.85, 4.31, 10.04], [-6.53, 4.71, 10.09], [-8.95, 4.51, 11.57], [-7.28, 4.88, 11.64], [-7.02, 1.17, 12.17], [-6.52, 3.77, 12.73], [-4.85, 4.01, 13.04], [-7.27, 2.33, 13.28], [-8.95, 2.56, 13.6], [-9.44, 5.16, 14.16], [-4.85, 1.45, 14.69], [-6.52, 1.84, 14.76], [-8.95, 1.61, 16.24], [-7.27, 1.99, 16.3], [-7.02, 3.5, 16.84], [-6.52, 0.89, 17.4], [-4.85, 1.12, 17.71], [-7.27, 4.66, 17.95], [-8.95, 4.89, 18.27], [-9.44, 2.27, 18.83], [-4.85, 3.78, 19.36], [-6.52, 4.17, 19.43], [-8.94, 3.9, 20.88], [-7.28, 4.34, 20.96], [-7.15, 0.67, 21.42], [-6.52, 3.23, 22.07], [-4.84, 3.35, 22.35], [-7.3, 1.77, 22.62], [-8.93, 2.14, 23.03], [-9.48, 4.77, 23.35], [-4.88, 0.8, 24.0], [-6.54, 1.13, 23.99], [-4.12, 2.26, 6.95], [-2.62, 2.62, 7.37], [-2.03, 4.1, 7.48], [-1.67, 1.46, 8.11], [-14.52, 1.68, 8.35], [-2.42, 0.01, 8.63], [-4.1, 0.19, 8.92], [-4.63, 2.77, 9.58], [-0.0, 4.31, 10.04], [-1.68, 4.71, 10.09], [-4.1, 4.51, 11.57], [-2.43, 4.88, 11.64], [-2.17, 1.17, 12.17], [-1.68, 3.77, 12.73], [-0.0, 4.01, 13.04], [-2.43, 2.33, 13.28], [-4.1, 2.56, 13.6], [-4.59, 5.16, 14.16], [-0.0, 1.45, 14.69], [-1.68, 1.84, 14.76], [-4.1, 1.61, 16.24], [-2.43, 1.99, 16.3], [-2.17, 3.5, 16.84], [-1.68, 0.89, 17.4], [-0.0, 1.12, 17.71], [-2.43, 4.66, 17.95], [-4.1, 4.89, 18.27], [-4.59, 2.27, 18.83], [-14.55, 3.78, 19.36], [-1.68, 4.15, 19.43], [-4.09, 3.93, 20.91], [-2.41, 4.28, 20.99], [-2.1, 0.56, 21.55], [-1.68, 3.16, 22.09], [0.0, 3.39, 22.36], [-2.4, 1.69, 22.68], [-4.1, 1.87, 22.85], [-4.52, 4.41, 23.58], [-14.54, 0.85, 24.03], [-1.67, 1.22, 24.16], [-13.82, 2.26, 6.95], [-12.32, 2.62, 7.37], [-11.73, 4.1, 7.48], [-11.37, 1.46, 8.11], [-9.67, 1.68, 8.35], [-12.12, 0.01, 8.63], [-13.8, 0.19, 8.92], [-14.33, 2.77, 9.58], [-9.7, 4.31, 10.04], [-11.38, 4.71, 10.09], [-13.8, 4.51, 11.57], [-12.13, 4.88, 11.64], [-11.87, 1.17, 12.17], [-11.37, 3.77, 12.73], [-9.7, 4.01, 13.04], [-12.12, 2.33, 13.28], [-13.8, 2.56, 13.6], [-14.29, 5.16, 14.16], [-9.7, 1.45, 14.69], [-11.37, 1.84, 14.76], [-13.8, 1.61, 16.24], [-12.12, 1.99, 16.3], [-11.87, 3.5, 16.84], [-11.37, 0.89, 17.4], [-9.7, 1.12, 17.71], [-12.12, 4.66, 17.95], [-13.8, 4.89, 18.27], [-14.29, 2.27, 18.83], [-9.7, 3.78, 19.36], [-11.38, 4.2, 19.44], [-13.8, 3.96, 20.91], [-12.12, 4.35, 20.98], [-11.82, 0.61, 21.61], [-11.38, 3.23, 22.05], [-9.71, 3.51, 22.36], [-12.11, 1.81, 22.68], [-13.81, 1.94, 22.88], [-14.19, 4.51, 23.53], [-9.74, 1.0, 24.06], [-11.36, 1.59, 24.21], [-5.29, 5.11, 36.36], [-2.87, 4.24, 36.36], [-4.08, 3.37, 34.3], [-4.08, 0.76, 34.3], [-5.29, 5.11, 32.25], [-2.87, 4.24, 32.25], [-4.08, 3.38, 30.18], [-4.08, 0.77, 30.18], [-5.3, 5.11, 28.14], [-2.85, 4.23, 28.09], [-4.06, 3.42, 25.82], [-4.07, 0.79, 26.28], [-2.87, 1.63, 36.36], [-14.99, 0.76, 36.36], [-1.66, 5.11, 34.3], [-1.66, 2.5, 34.3], [-2.87, 1.63, 32.25], [-14.99, 0.76, 32.25], [-1.66, 5.12, 30.17], [-1.65, 2.51, 30.17], [-2.84, 1.68, 28.11], [-15.01, 0.75, 28.1], [-1.72, 5.16, 25.91], [-1.7, 2.52, 25.89], [-12.57, 5.11, 36.36], [-10.14, 4.24, 36.36], [-11.35, 3.37, 34.3], [-11.35, 0.76, 34.3], [-12.57, 5.11, 32.25], [-10.14, 4.24, 32.25], [-11.35, 3.36, 30.17], [-11.36, 0.75, 30.17], [-12.56, 5.07, 28.08], [-10.16, 4.21, 28.09], [-11.41, 3.25, 25.88], [-11.35, 0.66, 26.0], [-14.99, 3.37, 36.36], [-12.57, 2.5, 36.36], [-13.78, 1.63, 34.3], [-13.78, 4.24, 34.3], [-14.99, 3.37, 32.25], [-12.57, 2.5, 32.25], [-13.78, 1.63, 30.16], [-13.78, 4.24, 30.17], [-15.01, 3.4, 28.07], [-12.56, 2.51, 28.09], [-13.81, 1.63, 26.22], [-13.83, 4.31, 25.88], [-10.14, 1.63, 36.36], [-7.72, 0.76, 36.36], [-8.93, 5.11, 34.3], [-8.93, 2.5, 34.3], [-10.14, 1.63, 32.25], [-7.72, 0.76, 32.25], [-8.93, 5.1, 30.17], [-8.93, 2.49, 30.17], [-10.15, 1.61, 28.1], [-7.7, 0.76, 28.1], [-8.92, 5.05, 26.14], [-8.89, 2.42, 26.07], [-7.72, 3.37, 36.36], [-5.29, 2.5, 36.36], [-6.5, 1.63, 34.3], [-6.5, 4.24, 34.3], [-7.72, 3.37, 32.25], [-5.29, 2.5, 32.25], [-6.5, 1.64, 30.18], [-6.51, 4.24, 30.18], [-7.7, 3.34, 28.1], [-5.29, 2.53, 28.11], [-6.43, 1.56, 25.91], [-6.5, 4.19, 26.07]], "largest_force_eV_per_A": 0.366}, "notes_on_the_results": {"warnings": ["Relaxation hadn't settled in the joined cell (0.37 eV/Å)."]}, "run_times": ["structure search with the learned potential PET-MAD and D3 (192 atoms): 547 s on 16 vCPUs (AMD EPYC).", "r²SCAN+rVV10 potentials and edges of a bulk crystal in our DFT code (10 atoms): 12 s on 16 vCPUs (AMD EPYC).", "HSE06 band edges of a bulk crystal in our DFT code (10 atoms): 7 s on 16 vCPUs (AMD EPYC).", "r²SCAN+rVV10 relaxation of a slab in our DFT code, 5 runs (72 to 192 atoms): 30 to 4,182 s each on 16 vCPUs (AMD EPYC, Intel Xeon).", "r²SCAN+rVV10 single point of a slab in our DFT code (192 atoms): 438 s on 60 vCPUs (Intel Xeon).", "r²SCAN+rVV10 single point of a slab in our DFT code, 2 runs (72 to 120 atoms): 51 to 186 s each on 16 vCPUs (Intel Xeon)."]}